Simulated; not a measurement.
{"formula": "LaIrPdP2", "space_group": "P4/nmm", "property": "relaxed structure and formation energy", "method": {"name": "r²SCAN", "program": "dft", "known_error": "On compounds other than oxides and halides in our tests, it missed measured formation enthalpies by 0.06 eV per atom and volumes by 1.6% on average. Its competing phases and elements may have used one too. Put on one zero, their energies agreed within 0.13 meV per atom in nine of ten, but about one magnetic run in fifty ended in another state."}, "notes": ["A learned potential took the relaxation's first steps, and DFT finished it. No distortion of lower symmetry was looked for, except any that an order of spins or orbitals brings, so the crystal may be unstable against one.", "The values with spin–orbit coupling rest on a further run, with no atom moved. All the others leave it out.", "The hull is built from a list of measured and predicted phases of these elements, in the same method. Most of those were relaxed by a learned potential and then loosely by DFT, which in a few left the potential's cell as it was.", "In our tests the cohesive energies of 22 transition metals missed by 0.4 eV per atom on average, and a compound carries its elements' errors in proportion.", "The states at the Fermi level are averaged over about 0.1 eV.", "A label such as P1 counts that element's sites, in the structure's order.", "Our list of phases has no other structure of this formula, so none was compared."], "structure": {"origin_choice": 2, "cell": {"a": 4.286, "c": 9.563}, "sites": [["La", "2c", 0.25, 0.25, 0.2544], ["Ir", "2c", 0.25, 0.25, 0.606], ["Pd", "2a", 0.75, 0.25, 0], ["P", "2b", 0.75, 0.25, 0.5], ["P", "2c", 0.25, 0.25, 0.8562]], "relaxed_in": "r²SCAN", "before_relaxation": {"source": "a calculated one from the Open Quantum Materials Database", "space_group": "P4/nmm", "origin_choice": 2, "cell": {"a": 4.293, "c": 9.588}, "sites": [["La", "2c", 0.25, 0.25, 0.2554], ["Ir", "2c", 0.25, 0.25, 0.607], ["Pd", "2a", 0.75, 0.25, 0], ["P", "2b", 0.75, 0.25, 0.5], ["P", "2c", 0.25, 0.25, 0.8569]]}}, "values": {"formation_energy_eV_per_atom": -1.191, "energy_above_hull_meV_per_atom": 0, "cohesive_energy_eV_per_atom": 5.58, "band_gap_eV": 0.0, "states_at_fermi_level_per_eV_per_atom": 0.34, "unenhanced_sommerfeld_coefficient_mJ_per_K2_per_mol_of_atoms": 0.81, "density_g_per_cm3": 9.44, "volume_Å3_per_atom": 17.57, "magnetic_order": "none", "formation_energy_with_spin_orbit_eV_per_atom": -1.186, "band_gap_with_spin_orbit_eV": 0.0, "states_at_fermi_level_with_spin_orbit_per_eV_per_atom": 0.35, "dimensions_of_bonding": 3, "is_polar": false, "nearest_neighbours_Å": {"Ir–P": 2.37, "Pd–P": 2.55, "La–P": 3.18}, "neighbours": {"La": "8 P (4 at 3.18 and 4 at 3.21 Å), 4 Pd at 3.24 Å and 5 Ir (4 at 3.31 and 1 at 3.36 Å) [1 more P at 3.81 Å]", "Ir": "5 P (4 at 2.37 and 1 at 2.39 Å) and 5 La (4 at 3.31 and 1 at 3.36 Å) [distorted IrP₅ square pyramid]", "Pd": "4 P at 2.55 Å, 4 Pd at 3.03 Å and 4 La at 3.24 Å [PdP₄ tetrahedron, angles 107 to 115°]", "P1": "4 Ir at 2.37 Å and 4 La at 3.18 Å", "P2": "1 Ir at 2.39 Å, 4 Pd at 2.55 Å and 4 La at 3.21 Å"}, "shortest_distances_of_other_pairs_Å": {"Ir–Ir": 3.65}, "lowest_mixture_of_other_formulas": [{"formula": "LaIr2P2", "space_group": "C2", "share_of_atoms": 0.4, "formation_energy_eV_per_atom": -1.153, "structure_is_from": "our own calculations"}, {"formula": "La2Pd4P3", "space_group": "I-4m2", "share_of_atoms": 0.36, "formation_energy_eV_per_atom": -1.188, "structure_is_by_analogy": true}, {"formula": "IrP2", "space_group": "P2_1/c", "share_of_atoms": 0.12, "formation_energy_eV_per_atom": -0.829, "structure_is_from": "the Materials Project"}, {"formula": "LaPdP", "space_group": "P6_3/mmc", "share_of_atoms": 0.12, "formation_energy_eV_per_atom": -1.442, "structure_is_from": "the Materials Project"}], "energy_above_that_mixture_meV_per_atom": -29}, "notes_on_the_results": {"notes": ["Through its 8 P, La shares faces with 4 La and 5 Ir, edges with 4 La and 4 Pd, and corners with 4 La, 4 Ir and 8 Pd. Through its 5 P, Ir shares faces with 5 La, edges with 4 Ir, and corners with 4 La, 4 Ir (Ir–P–Ir 129°) and 4 Pd. Through its 4 P, Pd shares edges with 4 La and 4 Pd, and corners with 8 La, 4 Ir and 4 Pd (Pd–P–Pd 115°).", "The formation energy is relative to double hcp La, fcc Ir, fcc Pd (ferromagnetic in r²SCAN, unlike the real metal; the moments lower that metal by about 10 meV per Pd atom) and black P (measured enthalpies usually start from red P or else from white P, which lies higher).", "The relaxed crystal is itself among the listed phases, one from OQMD.", "No lower state came from starting with parallel or opposed spins."]}, "run_times": {"relaxation_and_ground_state": ["The learned potential PET-MAD, first guess at the structure, which DFT may not use (10 atoms): 9 s on 4 vCPUs (Intel Xeon).", "r²SCAN single point, 10 runs: from 9 s (10 atoms, 192 k-points, light settings) to 31 s (20 atoms, 98 k-points, spin-polarised, light settings) on 4 vCPUs (AMD EPYC), summing to 2.6 min.", "r²SCAN single point, 2 runs (20 atoms, spin-polarised, light settings): 16 s (100 k-points) and 17 s (96 k-points) on 16 vCPUs (AMD EPYC).", "r²SCAN relaxation (10 atoms, 216 k-points, 5 steps): 21 s on 4 vCPUs (AMD EPYC).", "r²SCAN relaxation (10 atoms, 486 k-points, 3 steps): 10 s on 16 vCPUs (AMD EPYC).", "r²SCAN single point with band energies (10 atoms, 256 k-points, bands at 126 k-points): 11 s on 16 vCPUs (AMD EPYC).", "r²SCAN single point with density of states (10 atoms, 147 k-points, 1,176-point k-mesh for the density of states): 18 s on 4 vCPUs (AMD EPYC).", "r²SCAN+SOC single point with density of states (10 atoms, 147 k-points, 1,176-point k-mesh for the density of states): 24 s on 16 vCPUs (AMD EPYC).", "Together these used 34 vCPU-minutes."]}}